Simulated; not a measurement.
{"formula": "Au3In2Ga", "space_group": "C2/c", "property": "optical response and colour of a metal", "method": {"name": "r²SCAN", "program": "dft", "known_error": "In our tests on 21 metals, its reflectance near 633 nm missed the measured one by 4 percentage points in the median, but by 19 to 28 in copper, TiN and AuAl₂, and in an earlier test by 38 in VN."}, "notes": ["The spectrum is that of independent particles, without local fields or spin–orbit coupling. The free electrons' damping isn't calculated, but taken as 0.1 eV. The transitions between bands are smeared by 0.1 eV, and their lifetimes, which would smooth peaks and dips, are left out.", "A reflectance is a flat surface's at normal incidence, and the colour is that of its mirror reflection in daylight. They and ε are means over polarisations. The film is free-standing and has that mean ε, and the sunlight is AM1.5G. The sphere is far smaller than the wavelength, and a value for a range is a mean over photon energy.", "r²SCAN puts the filled d bands of Au too high, so any transitions from them begin too low, in a true metal by some tenths of an eV.", "The lowest plasmon is taken as the first energy at which ε₁ rises through zero with an ε₂ under 2, or under 5 if that zero is sharp. The strongest peak of energy loss can lie far higher. Over 8 eV ε₁ often grazes zero, so the plasmon can be many eV wide, and another zero could have counted. Its energy hasn't been tested against measurement."], "structure": {"cell": {"a": 6.557, "b": 12.377, "c": 6.763, "beta": 113.18}, "sites": [["Au", "4c", 0.25, 0.25, 0], ["Au", "8f", 0.1869, 0.0776, 0.4596], ["In", "4e", 0, 0.283, 0.25], ["In", "4e", 0, 0.5696, 0.25], ["Ga", "4e", 0, 0.8972, 0.25]], "relaxed_in": "r²SCAN", "starting_structure": "a calculated one from the Alexandria database"}, "values": {"unscreened_plasma_energy_of_free_electrons_eV": 7.24, "least_unscreened_plasma_energy_over_polarisations_eV": 7.04, "polarisation_of_plasmon_and_onset": "none, as they are those of the mean ε", "lowest_plasmon_eV": 10.16, "interband_onset_eV": null, "reflectance_percent": {"450 nm": 82, "550 nm": 83, "633 nm": 83, "650 nm": 83}, "permittivity_at_633_nm": {"ε1": -30, "ε2": 20}, "interband_ε2": {"0.5 eV": 128, "0.75 eV": 61, "1 eV": 46, "1.25 eV": 43, "1.5 eV": 32, "2 eV": 19, "3 eV": 5.7, "5 eV": 3.5}, "plasmonic_quality_−ε1/ε2_at_633_nm": 1.5, "colour_CIELAB": {"L*": 93, "a*": 0, "b*": 1, "C*": 1}, "sunlight_absorbed_by_an_opaque_piece_percent": 16, "daylight_through_a_10_nm_film_percent": 18, "width_of_hyperbolic_range_eV": 0.0, "absorption_of_a_small_sphere_in_water_um2_per_um3": {"400 to 700 nm": 8.0, "700 to 1350 nm": 1.9}, "mean_interband_ε2_from_800_to_2500_nm": 55}, "ground_state": {"method": "r²SCAN", "program": "dft", "energy_above_hull_meV_per_atom": 60, "magnetic_order": "none"}, "notes_on_the_results": {"notes": ["The free electrons' plasma energy is 7.24 eV (7.6 along c, 7.1 along b and 7.0 perpendicular to the bc plane). With the transitions between bands, the lowest plasmon lies at 10.16 eV, where the mean ε₁ rises through zero and ε₂, with the free electrons' part, is 1.3.", "Up to 8 eV, the mean ε₂ of the transitions between bands has a local peak of 3.6 at 5.4 eV. It is already over 1 at 0.3 eV, the lowest energy that is looked at, so no onset is given. A clear window, in which it stays under 1 just above the plasmon, is looked for only where the plasmon lies under 5 eV.", "At 633 nm, depending on the polarisation, the reflectance runs from 80 to 85%, a contrast of 5 points.", "The absorption of a small sphere of it in water has no strong, clear peak between 0.5 and 5 eV, but rises to 138 μm² per μm³ by 5 eV. The sphere's plasmon needs ε₁ near −3.5 and a small ε₂.", "The remaining notes are on the crystal's structure and ground state.", "Another structure of this formula, one from Alexandria in space group Cmcm, lies 50 meV per atom below the crystal."]}, "run_times": {"this_property": ["r²SCAN single point with independent-particle optics (12 atoms, 294 k-points, 171 bands, k·p interpolation between the k-points): 2.1 min on 16 vCPUs (Intel Xeon)."]}}